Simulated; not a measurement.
{"formula": "SiSe2", "space_group": "P2_1/c", "property": "self-trapping of a carrier as a small polaron", "of": {"carrier": "hole"}, "method": {"name": "r²SCAN+rVV10 supercell at one k-point, searched from several distortions in PBEsol, with the carrier's self-interaction avoided by taking its energy from an orbital of the distorted, neutral cell and its forces from a run with a twentieth of it, and corrected for the cell's size", "program": "VASP 6.6.1, with our DFT code for the permittivities, and pydefect 0.10.1 for the correction", "known_error": "In 34 cases in oxides and halides, of which only three were free holes, it agreed with measurement on whether a carrier traps itself."}, "notes": ["A starting distortion around a single atom was calculated for Se, and for no other element. A lower state may have been missed, since the starting structures covered three of the four sites of Se.", "The remaining notes are on the crystal's structure and ground state.", "The gap in r²SCAN+rVV10 is typically 20 to 30% too narrow, by our tests."], "structure": {"cell": {"a": 6.302, "b": 16.984, "c": 6.173, "beta": 100.23}, "sites": [["Si", "4e", 0.1231, 0.0644, 0.1221], ["Si", "4e", 0.3649, 0.1951, 0.3578], ["Se", "4e", 0.0084, 0.0488, 0.7524], ["Se", "4e", -0.0024, 0.6809, 0.2584], ["Se", "4e", 0.4929, 0.1918, 0.7288], ["Se", "4e", 0.4856, 0.0778, 0.2434]], "relaxed_in": "r²SCAN+rVV10", "starting_structure": "a calculated one from the Materials Cloud three-dimensional crystals database, as copied in the data set Massive Atomic Diversity"}, "values": {"trapping_energy_eV": 0.0}, "ground_state": {"method": "r²SCAN+rVV10", "program": "our DFT code", "energy_above_hull_meV_per_atom": 0, "magnetic_order": "none"}, "notes_on_the_results": {"notes": ["The supercell has 72 atoms, and its images lie 9.6 Å apart. In that cell, at one mean-value k-point, away from Γ, VASP relaxed five starting distortions with PBEsol, and then with r²SCAN+rVV10 the two lowest that stayed localised and the likeliest that didn't. In r²SCAN+rVV10, at that k-point, the undistorted cell's highest filled orbital is 100% on Se, counting only what lies within spheres about the atoms. The hole's level is the energy of the highest filled orbital of the distorted, neutral cell.", "A localised hole is only metastable, and costs 0.01 eV more than a free one at the valence-band top. So the trapping energy is given as 0, though that cost is within this method's error. Its level lies 0.36 eV above that edge, and the distortion costs 0.37 eV.", "The carrier is shared by two Se, which close from 3.73 to 3.32 Å and hold 39% and 28% of its orbital.", "These energies already include pydefect's correction for the cell's small size, mostly for the ions' polarisation beyond it. It lowers the hole's energy by 0.04 eV and deepens its level by 0.08 eV, but those parts depend on the supercell, and only the totals belong to the crystal. The correction uses a high-frequency permittivity of 4.6 to 5.4 by axis, and a static permittivity of 5.0 to 7.2 by axis."]}, "run_times": {"this_property": ["Our DFT code, r²SCAN single point, 2 runs (24 atoms): 21 s (16 k-points) and 58 s (64 k-points) on 4 vCPUs (Intel Xeon 6975P-C).", "Our DFT code, r²SCAN single point with band energies, 3 runs (24 atoms, 16 k-points): from 25 s (bands at 12 k-points) to 80 s (bands at 30 k-points) on 4 vCPUs, summing to 2.8 min.", "Our DFT code, r²SCAN DFPT Γ-point phonons, permittivity and Born charges with their ground state (24 atoms, 30 k-points, further k-points of its own for the field's response): 8 s on one H100 GPU.", "pydefect, finite-size charge corrections, 7 runs: 3 to 8 s each on 4 vCPUs (AMD EPYC), summing to 40 s."]}}